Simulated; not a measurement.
{"formula": "CsTbCdSe3", "space_group": "Cmcm", "property": "a U for most anions' p and metals' d shells, and the gap", "method": {"name": "ACBN0, starting from the crystal as relaxed in r²SCAN+rVV10", "program": "Octopus 16.4; Quantum ESPRESSO 7.5", "run_in": "PBEsol+U by ACBN0", "as_run": ["Octopus calculated a U, less its J, for each shell below, from its own orbitals and occupations by ACBN0, self-consistently in PBEsol, without spin or spin–orbit coupling and with no atom moved."], "by_quantity": ["band gap: PBEsol with ACBN0's U's"], "in_general": "ACBN0 gives most anions' p shells and most metals' filled or filling d shells a U, from their Hartree–Fock energy, self-consistently in PBEsol without spin–orbit coupling. Its orbitals aren't orthogonalised, which can change gaps by 1 eV. A magnet starts from its ground state's order, and its orbitals' states aren't searched. On 67 crystals, four magnetic, our tests missed measured gaps by 0.5 eV on average, and by up to 2.4. Octopus calculates the U's and the bands, and Quantum ESPRESSO checks the gap with the same U's. Our own scripts read the gaps from them.", "caveats": ["Our PAW files hold the 4f electrons of Tb in the core, as those of a trivalent ion, so its 4f moments and levels are left out unless a method treats that shell by name."]}, "notes": ["Octopus calculated a U, less its J, for each shell below, from its own orbitals and occupations by ACBN0, self-consistently in PBEsol, without spin or spin–orbit coupling and with no atom moved.", "The band edges were sought on the k-mesh, and at the ground state's own edges and nearest valleys.", "The 4f electrons of Tb are held in the core, so their levels are left out of the gap.", "The pseudopotential of Tb was made with PBE."], "structure": {"cell": {"a": 4.254, "b": 15.818, "c": 11.094}, "sites": [["Cs", "4c", 0, 0.257, 0.25], ["Tb", "4a", 0, 0, 0], ["Cd", "4c", 0, 0.5427, 0.25], ["Se", "4c", 0, 0.9405, 0.25], ["Se", "8f", 0, 0.3787, 0.5449]], "relaxed_in": "r²SCAN+rVV10", "starting_structure": "a measured one from the Crystallography Open Database"}, "values": {"band_gap_by_ACBN0_in_eV": 3.05, "mean_U_of_the_most_electronegative_anion's_p_shell_by_ACBN0_in_eV": 3.9}, "notes_on_the_results": {"notes": ["Hubbard U: Cd 4d 13.49, Se1 4p 3.96 and Se2 4p 3.93 eV. No other shell gets one. A state counts towards a U by its share on that shell, so the U is smaller, often by half, where the shell's band mixes with another.", "Band gap: those U's give 3.05 eV (Quantum ESPRESSO, which checks it, gives 3.07 eV). It is direct. In plain PBEsol, on the same structure, the gap is 2.02 eV."]}, "run_times": {"this_calculation": ["Octopus, PBEsol ACBN0 self-consistent DFT+U ground state with a second run without U (12 atoms, 16 k-points, 26×48×66 real-space grid): 37 min on 16 vCPUs (Intel Xeon)."]}}